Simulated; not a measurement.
{"formula": "Ca2LaNi2Pt7", "space_group": "R-3m", "property": "relaxed structure and formation energy", "method": {"name": "r²SCAN", "program": "our DFT code", "known_error": "On magnetic metals in our tests, it missed measured formation enthalpies by 0.08 eV per atom and volumes by 2% on average. Its competing phases and elements may have used any of our builds. Put on one zero, their energies agreed within 0.13 meV per atom in nine of ten, but about one magnetic run in fifty ended in another state."}, "notes": ["A learned potential took the relaxation's first steps, and DFT finished it. No distortion of lower symmetry was looked for, except any that an order of spins or orbitals brings, so the crystal may be unstable against one.", "The values with spin–orbit coupling rest on a further run, with no atom moved and the spins started along c. All the others leave it out. In our tests on six compounds, our DFT code and VASP differed by 0.01 eV per atom on average in the coupling's effect on the formation energy.", "The hull is built from a list of measured and predicted phases of these elements, in the same method. Most of those were relaxed by a learned potential and then loosely by DFT, which in a few left the potential's cell as it was.", "In our tests the cohesive energies of 22 transition metals missed by 0.4 eV per atom on average, and a compound carries its elements' errors in proportion.", "The states at the Fermi level are averaged over about 0.1 eV.", "A label such as Pt1 counts that element's sites, in the structure's order.", "The formation energy is relative to fcc Ca, double hcp La, ferromagnetic fcc Ni and fcc Pt.", "Our list of phases has no other structure of this formula, so none was compared.", "r²SCAN can give a metal moments that are too large, or that the real one lacks, and can choose the wrong order."], "values": {"formation_energy_eV_per_atom": -0.86, "energy_above_hull_meV_per_atom": 6, "cohesive_energy_eV_per_atom": 5.62, "band_gap_eV": 0.0, "states_at_fermi_level_per_eV_per_atom": 0.5, "unenhanced_sommerfeld_coefficient_mJ_per_K2_per_mol_of_atoms": 1.18, "density_g_per_cm3": 13.26, "volume_Å3_per_atom": 17.77, "magnetic_order": "antiferromagnetic", "kind_of_order_is_decided_in_this_method": true, "net_moment_μB_per_formula_unit": 0.0, "formation_energy_with_spin_orbit_eV_per_atom": -0.843, "band_gap_with_spin_orbit_eV": 0.0, "states_at_fermi_level_with_spin_orbit_per_eV_per_atom": 0.51, "dimensions_of_bonding": 3, "is_polar": false, "nearest_neighbours_Å": {"Ni–Pt": 2.54, "Pt–Pt": 2.68, "La–Ni": 3.11, "Ca–Pt": 3.13}, "neighbours": {"Ca": "12 Pt (6 at 3.13, 3 at 3.17 and 3 at 3.23 Å), 3 Ca at 3.34 Å and 1 La at 3.64 Å", "La": "6 Ni at 3.11 Å, 12 Pt at 3.37 Å and 2 Ca at 3.64 Å", "Ni": "6 Pt (3 at 2.54 and 3 at 2.57 Å), 3 La at 3.11 Å and 3 Ni at 3.11 Å", "Pt1": "6 Pt at 2.72 Å and 6 Ca at 3.17 Å [icosahedron]", "Pt2": "2 Ni at 2.54 and 2.57 Å, 5 Pt (2 at 2.68, 2 at 2.70 and 1 at 2.72 Å), 3 Ca (2 at 3.13 and 1 at 3.23 Å) and 2 La at 3.37 Å [icosahedron]"}, "lowest_mixture_of_other_formulas": [{"formula": "CaPt2", "space_group": "Fd-3m", "share_of_atoms": 0.5, "formation_energy_eV_per_atom": -1.024, "structure_is_from": "the Materials Project"}, {"formula": "LaNi2Pt3", "space_group": "P6/mmm", "share_of_atoms": 0.5, "formation_energy_eV_per_atom": -0.709, "structure_is_from": "OQMD"}], "energy_above_that_mixture_meV_per_atom": 6}, "structure": {"cell": {"a": 5.379, "c": 25.519}, "sites": [["Ca", "6c", 0, 0, 0.1425], ["La", "3a", 0, 0, 0], ["Ni", "6c", 0, 0, 0.3329], ["Pt", "3b", 0, 0, 0.5], ["Pt", "18h", 0.1658, 0.8342, 0.2539]], "relaxed_in": "r²SCAN", "before_relaxation": {"source": "a calculated one from the Open Quantum Materials Database", "space_group": "R-3m", "cell": {"a": 5.408, "c": 25.768}, "sites": [["Ca", "6c", 0, 0, 0.1423], ["La", "3a", 0, 0, 0], ["Ni", "6c", 0, 0, 0.333], ["Pt", "3b", 0, 0, 0.5], ["Pt", "18h", 0.1654, 0.8346, 0.2533]]}}, "run_times": {"relaxation_and_ground_state": ["The learned potential PET-OMat, first guess at the structure, which DFT may not use (12 atoms): 10 s on 4 vCPUs (AMD EPYC).", "Our DFT code, r²SCAN single point, 5 runs (12 atoms): from 11 s (196 k-points, light settings) to 30 s (196 k-points, spin-polarised, light settings) on 4 vCPUs (AMD EPYC), summing to 97 s.", "Our DFT code, r²SCAN single point, 6 runs (spin-polarised): from 16 s (12 atoms, 512 k-points) to 50 s (24 atoms, 256 k-points) on 16 vCPUs (AMD EPYC), summing to 3.0 min.", "Our DFT code, r²SCAN relaxation (12 atoms, 196 k-points, spin-polarised, 5 steps): 16 s on 16 vCPUs (AMD EPYC).", "Our DFT code, r²SCAN single point, 3 runs (24 atoms, spin-polarised, light settings): from 46 s (98 k-points) to 93 s (100 k-points) on 16 vCPUs (AMD EPYC), summing to 3.7 min.", "Our DFT code, r²SCAN single point with band energies (24 atoms, 256 k-points, bands at 88 k-points, spin-polarised): 1.9 min on 16 vCPUs (AMD EPYC).", "Our DFT code, r²SCAN single point with density of states (24 atoms, 64 k-points, 512-point k-mesh for the density of states, spin-polarised): 44 s on 16 vCPUs (AMD EPYC).", "Our DFT code, r²SCAN+SOC single point with density of states (24 atoms, 64 k-points, 512-point k-mesh for the density of states): 2.4 min on 16 vCPUs (AMD EPYC).", "Together these used 3.4 vCPU-hours."]}}